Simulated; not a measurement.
{"subject": "Diffusion of one Ag adatom on Cu(111) under 1.5% of biaxial tension", "series": ["Adatoms on Cu(111) under 1.5% of biaxial tension, in which the adatom changes", "Ag adatoms on Cu(111), under strain, in which the biaxial strain changes"], "substrate": "The cell has Cu₆₄ and one adatom, in 10.22 × 10.22 Å at 60°, and is 21.7 Å high. It was cut from the fcc crystal (a = 3.561 Å in r²SCAN+rVV10), with close-packed rows along x, and its lowest 32 atoms are held. The clean slab was relaxed in each semilocal method, also from one random shake, which found nothing lower by over 0.02 eV. No other reconstruction was tried, whatever the real face does.", "method": {"r²SCAN+rVV10": "Plane-wave PAW in the DFT code, with a cutoff of 450 eV (the middle of a smooth one), 3 × 3 k-points centred on Γ, Gaussian smearing of 0.15 eV extrapolated to zero, and a dipole correction. Sites and saddles were run without spin, unless a test of each found a lower magnetic state. Each site and saddle is converged to 0.03 eV/Å on DFT's own forces, and each saddle's DFT curvature along its path is negative or nearly zero, unless a doubt says otherwise. Forces had an SCF tolerance of 1e-6 eV an atom, which is looser than the default. Each energy had the default, and the program's search for lower electronic states.", "PBEsol": "Converged in the same way at its own lattice constant (+0.1%), with a cutoff of 420 eV. Its points began at r²SCAN+rVV10's, and it had no search of its own for other sites or paths.", "RPBE": "Converged in the same way at its own lattice constant (+3.2%), with a cutoff of 420 eV. Its points began at r²SCAN+rVV10's, and it had no search of its own for other sites or paths.", "search": "The learned potential PET-MAD-S v1.6.0, corrected to this case's 9 r²SCAN+rVV10 points, proposed the structures. From 6 unlike places it found 2 sites and traced 1 path between sites, and 4 exchanges with one surface atom, of which DFT followed the lowest if it came within about 0.6 eV of the hops. Every energy here is DFT's, but which sites a saddle joins, and the stability of each point in other directions, rest on that corrected potential. An exchange that DFT didn't follow can still end far below the adatom's lowest site.", "left_out": "The energies have no zero-point or thermal part, and no spin–orbit coupling. The cell is neutral, and the surface has no defects but those named."}, "known_errors": ["No measurement on a strained, capped, alloyed or partly covered metal was compared. Against 87 measured barriers on flat faces, mostly of metals, r²SCAN+rVV10's median error is 26% (0.08 eV), more often too high than too low, which misses our mark of 20%. Between cases that share an adatom or a substrate and differ by over 0.1 eV, it has the right order in 169 of 186 pairs, with a mean error of 47% of the mean difference. The measurements have errors too, and those of different laboratories sometimes differ severalfold. On the 67 that all three have, the median errors are 25% in r²SCAN+rVV10, 26% in PBEsol and 19% in RPBE.", "Against 26 measured adsorption energies of metal atoms, nearly all on metals, r²SCAN+rVV10's median error is 26% (0.53 eV; always guessing the measured median gives 15%), and it binds too strongly in 21. That misses our mark of 10%.", "A harder search from other starts, begun on another potential, was made for 24 random cases of this sort. It changed none of 31 barriers by over 0.03 eV, and 2 more had a value in only one of the searches. Rearranged structures are only met by chance, and it met one over 0.1 eV below the usual search's lowest in 1 of those cases. In one its lowest site was 1.6 eV (20%) higher.", "In 15 random cases on flat metals, two more layers with a finer k-mesh and more vacuum changed barriers by a mean of 0.01 eV (2% of their mean size) and at most 0.03 eV, and adsorption energies by a mean of 0.04 eV (1% or less of their mean size) and at most 0.14 eV. In 1 case the larger cell gave no barrier. In one more the two cells' lowest sites were unlike structures, 2.8 eV apart.", "In 11 random cases on flat metals, a wider cell changed barriers by a mean of 0.01 eV (3% of their mean size) and at most 0.07 eV, and adsorption energies by a mean of 0.04 eV (1% of their mean size) and at most 0.11 eV. In one more the two cells' lowest sites were unlike structures, 1.1 eV apart."], "meanings": "An adsorption energy is from the clean slab and the free atom, and is negative where the atom binds. A barrier for hopping is the highest saddle on the lowest route that was found from the adatom's lowest site to a copy of it, less that site's energy. A structure counts as rearranged, and not as a site, if an atom of the slab has left its place, or if the adatom lies over 2 Å below where it would touch the slab from above (by covalent radii).", "energies_eV": {"barrier for hopping, in the easiest direction": {"r²SCAN+rVV10": 0.047, "PBEsol": 0.049, "RPBE": 0.041}, "adsorption energy": {"r²SCAN+rVV10": -2.724, "PBEsol": -2.632, "RPBE": -1.823}}, "agreement_between_methods": ["The barrier for hopping spans 0.008 eV among these 3 methods, or 18% of their mean size.", "The adsorption energy spans 0.901 eV among these 3 methods, or 38% of their mean size.", "They agree on the sign of each energy that more than one of them gives."], "rates_per_second": {"about": "At 25, 100, 250 and 400 °C, for crossing one copy of that saddle from the site that its barrier counts from, by transition-state theory with no tunnelling or recrossing. Every method takes r²SCAN+rVV10's prefactors, which treat the adatom alone, on a held slab, as a quantum harmonic oscillator. The prefactors haven't been checked against measurements, and an error of 0.1 eV in a barrier changes a rate 49-fold at 25 °C and 5.6-fold at 400 °C.", "hopping, in the easiest direction": {"prefactor": "1.3e12, 1.3e12, 1.3e12, 1.3e12 (from vibrations of 1.7, 1.7 and 4.1 THz at the site, and 2.3 and 4.2 THz across the saddle)", "note": "The barrier is under 3 kT from 25 °C in r²SCAN+rVV10, PBEsol and RPBE. The motion is then no longer by separate hops, and the rate is only a scale.", "r²SCAN+rVV10": "2.0e11, 2.9e11, 4.5e11, 5.6e11", "PBEsol": "1.9e11, 2.8e11, 4.3e11, 5.4e11", "RPBE": "2.6e11, 3.5e11, 5.1e11, 6.3e11", "fastest_over_slowest": "1.4, 1.3, 1.2, 1.1"}}, "routes_in_r²SCAN+rVV10": {"barrier for hopping, in the easiest direction": "Routes of this height span the whole plane. On the corrected potential one of them has 2 moves, of 1.5 and 1.5 Å, and advances by (-1.3, -2.2) Å."}, "sites_and_saddles_in_r²SCAN+rVV10": {"lowest site": {"place": "an fcc hollow (above no atom of the second layer)", "nearest_neighbours_A": "3 Cu at 2.54", "height_over_the_clean_slab's_outermost_atom_A": 2.03, "most_displaced_atom_of_the_slab": "Cu, by 0.04 Å", "adatom's_Bader_charge_e": 0.01, "adatom's_Hirshfeld_moment_muB": 0.0, "change_in_the_work_function_eV": -0.45, "atoms_around_the_adatom_A": "Ag 0.00 0.00 0.00; Cu -1.31 -0.75 -2.04; Cu 1.31 -0.75 -2.04; Cu 0.00 1.51 -2.04; Cu 0.00 -2.94 -2.01; Cu -2.55 1.47 -2.01; Cu 2.55 1.47 -2.01"}, "saddle of the hop": {"energy_over_the_lowest_site_eV": 0.047, "place": "a bridge", "nearest_neighbours_A": "2 Cu at 2.48, 1 Cu at 2.90, 1 Cu at 2.94", "height_over_the_clean_slab's_outermost_atom_A": 2.03, "most_displaced_atom_of_the_slab": "Cu, by 0.09 Å", "adatom's_Bader_charge_e": 0.01, "adatom's_Hirshfeld_moment_muB": 0.0, "change_in_the_work_function_eV": -0.44, "adatom's_rough_share_of_the_motion_along_the_path": 0.98, "atoms_around_the_adatom_A": "Ag 0.00 0.00 0.00; Cu 1.35 0.03 -2.08; Cu -1.35 0.03 -2.08; Cu 0.00 -2.14 -1.96; Cu 0.00 2.19 -1.96; Cu -2.57 -2.19 -2.02; Cu 2.57 -2.19 -2.02; Cu 2.56 2.25 -2.02; Cu -2.56 2.25 -2.02; Cu 0.00 -0.71 -4.05"}, "other site 1": {"energy_over_the_lowest_site_eV": 0.009, "place": "an hcp hollow (above an atom of the second layer)", "nearest_neighbours_A": "3 Cu at 2.54", "height_over_the_clean_slab's_outermost_atom_A": 2.04, "most_displaced_atom_of_the_slab": "Cu, by 0.03 Å", "adatom's_Bader_charge_e": 0.01, "adatom's_Hirshfeld_moment_muB": 0.0, "change_in_the_work_function_eV": -0.45, "atoms_around_the_adatom_A": "Ag 0.00 0.00 0.00; Cu 1.30 0.75 -2.05; Cu -1.30 0.75 -2.05; Cu 0.00 -1.51 -2.05; Cu 2.55 -1.47 -2.02; Cu -2.55 -1.47 -2.02; Cu 0.00 2.95 -2.02; Cu 0.00 0.00 -4.06"}}, "clean_surface": {"work_function_eV": {"r²SCAN+rVV10": 4.88, "PBEsol": 4.89, "RPBE": 4.53}, "top_layer's_d_band_centre_from_the_Fermi_level_eV": {"r²SCAN+rVV10": {"Cu": -2.57}}}, "free_atom": {"moment_muB": {"r²SCAN+rVV10": 1.0, "PBEsol": 1.0, "RPBE": 1.0}}, "run_times": ["r²SCAN+rVV10 relaxation of a bulk metal in the DFT code (1 atoms): 8 s on 8 vCPUs (AMD EPYC).", "r²SCAN+rVV10 relaxation of a clean slab (64 atoms): 277 s on 16 vCPUs (AMD EPYC).", "search for sites and paths on the learned potential PET-MAD-S v1.6.0 (65 atoms): 164 s on 8 vCPUs (AMD EPYC).", "r²SCAN+rVV10 single points that steer the search in the DFT code, 2 runs (65 atoms): 32 to 664 s each on 16 vCPUs (AMD EPYC, Intel Xeon).", "search for sites and paths on the learned potential PET-MAD-S v1.6.0, corrected to the DFT points so far, 2 runs (65 atoms): 124 to 219 s each on 8 vCPUs (Intel Xeon).", "r²SCAN+rVV10 points that settle a minimum, and its search for lower states, in the DFT code, 2 runs (65 atoms): 340 to 675 s each on 16 vCPUs (AMD EPYC, Intel Xeon).", "r²SCAN+rVV10 points that settle a saddle, and its search for lower states, in the DFT code (65 atoms): 364 s on 16 vCPUs (AMD EPYC).", "r²SCAN+rVV10 single point of a clean slab, with the search for lower states, in the DFT code (64 atoms): 398 s on 16 vCPUs (AMD EPYC).", "r²SCAN+rVV10 states of a free atom in the DFT code (1 atoms): 28 s on 8 vCPUs (AMD EPYC).", "r²SCAN+rVV10 single points for the adatom's vibrations in the DFT code, 2 runs (65 atoms): 149 to 159 s each on 16 vCPUs (AMD EPYC).", "PBEsol relaxation of a bulk metal in the DFT code (1 atoms): 7 s on 8 vCPUs (AMD EPYC).", "PBEsol relaxation of a clean slab, 2 runs (64 atoms): 25 to 278 s each on 16 vCPUs (AMD EPYC).", "PBEsol single point of a clean slab, with the search for lower states, in the DFT code (64 atoms): 299 s on 16 vCPUs (AMD EPYC).", "PBEsol states of a free atom in the DFT code (1 atoms): 9 s on 8 vCPUs (AMD EPYC).", "PBEsol points that settle a minimum, and its search for lower states, in the DFT code, 2 runs (65 atoms): 305 to 459 s each on 16 vCPUs (Intel Xeon).", "PBEsol points that settle a saddle, and its search for lower states, in the DFT code (65 atoms): 271 s on 16 vCPUs (Intel Xeon).", "RPBE relaxation of a bulk metal in the DFT code (1 atoms): 6 s on 8 vCPUs (AMD EPYC).", "RPBE relaxation of a clean slab, 2 runs (64 atoms): 23 to 258 s each on 16 vCPUs (AMD EPYC).", "RPBE single point of a clean slab, with the search for lower states, in the DFT code (64 atoms): 257 s on 16 vCPUs (AMD EPYC).", "RPBE states of a free atom in the DFT code (1 atoms): 10 s on 8 vCPUs (AMD EPYC).", "RPBE points that settle a minimum, and its search for lower states, in the DFT code, 2 runs (65 atoms): 188 to 283 s each on 16 vCPUs (AMD EPYC, Intel Xeon).", "RPBE points that settle a saddle, and its search for lower states, in the DFT code (65 atoms): 256 s on 16 vCPUs (Intel Xeon)."]}